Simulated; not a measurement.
{"formula": "MnHCO3", "space_group": "P2_1/c", "property": "relaxed structure and formation energy", "method": {"name": "r²SCAN+U+rVV10 (U = 1.7 eV on Mn)", "program": "dft", "known_error": "On molecular and organic crystals with hydrogen in our tests, none with a Hubbard U, it put 14 formation energies 0.1 eV per atom below their measured enthalpies, and made volumes 5% too small, on average. Its competing phases and elements may have used any of our builds. Put on one zero, their energies agreed within 0.13 meV per atom in nine of ten, but about one magnetic run in fifty ended in another state."}, "notes": ["The hull is built from a list of measured and predicted phases of these elements, in the same method. Most of those were relaxed by a learned potential and then loosely by DFT, which in a few left the potential's cell as it was.", "The energies of the metals with a U, and of O₂, F₂ and Cl₂, each have a shift that is fitted to measured formation enthalpies.", "A label such as Mn1 counts that element's sites, in the structure's order.", "The formation energy is relative to Mn's fitted energy, H₂ molecules, graphite and O₂'s fitted energy.", "Our list of phases has no other structure of this formula, so none was compared.", "Its gap is called direct or indirect in the zone of the magnetic cell, which is twice as large as the crystal's primitive cell and folds its bands.", "In our tests on oxides of divalent Mn or Ni, the gap in r²SCAN with a U was mostly too narrow, by up to 1.8 eV.", "r²SCAN+U+rVV10 can choose the wrong magnetic order, or give one to a crystal that really has none."], "structure": {"cell": {"a": 10.723, "b": 5.689, "c": 13.759, "beta": 119.48}, "sites": [["Mn", "4e", 0.039, 0.228, 0.2018], ["Mn", "4e", 0.2881, 0.7402, 0.3003], ["Mn", "4e", 0.3721, 0.221, 0.7046], ["H", "4e", 0.1306, 0.5255, 0.112], ["H", "4e", 0.1839, 0.4931, 0.8908], ["H", "4e", 0.4757, 0.0011, 0.1149], ["C", "4e", 0.1604, 0.576, 0.5423], ["C", "4e", 0.1841, 0.1087, 0.9705], ["C", "4e", 0.4948, 0.5984, 0.037], ["O", "4e", 0.0739, 0.7382, 0.4927], ["O", "4e", 0.1213, 0.0671, 0.8674], ["O", "4e", 0.1333, 0.5573, 0.8156], ["O", "4e", 0.1806, 0.0422, 0.6866], ["O", "4e", 0.2302, 0.5443, 0.6467], ["O", "4e", 0.2614, 0.2167, 0.5177], ["O", "4e", 0.412, 0.7328, 0.4901], ["O", "4e", 0.4277, 0.0703, 0.3591], ["O", "4e", 0.4739, 0.5694, 0.3107]], "relaxed_in": "r²SCAN+U+rVV10 (U = 1.7 eV on Mn)", "before_relaxation": {"source": "a measured one from the Crystallography Open Database", "space_group": "P2_1/c", "cell": {"a": 10.907, "b": 5.718, "c": 13.864, "beta": 120.08}, "sites": [["Mn", "4e", 0.0383, 0.2255, 0.2025], ["Mn", "4e", 0.2895, 0.7417, 0.2996], ["Mn", "4e", 0.3712, 0.2237, 0.7058], ["H", "4e", 0.146, 0.525, 0.13], ["H", "4e", 0.168, 0.504, 0.877], ["H", "4e", 0.4877, 0.024, 0.1267], ["C", "4e", 0.1601, 0.5754, 0.5419], ["C", "4e", 0.1821, 0.1116, 0.9711], ["C", "4e", 0.4949, 0.5989, 0.0361], ["O", "4e", 0.0744, 0.7357, 0.4923], ["O", "4e", 0.1188, 0.0712, 0.8685], ["O", "4e", 0.133, 0.5635, 0.8142], ["O", "4e", 0.1816, 0.0468, 0.6905], ["O", "4e", 0.232, 0.5451, 0.6471], ["O", "4e", 0.2611, 0.2175, 0.5197], ["O", "4e", 0.4133, 0.7337, 0.4891], ["O", "4e", 0.4259, 0.0716, 0.3594], ["O", "4e", 0.4728, 0.5734, 0.3075]]}}, "values": {"formation_energy_eV_per_atom": -1.52, "energy_above_hull_meV_per_atom": 72, "band_gap_eV": 1.97, "gap_is_direct": true, "least_direct_gap_eV": 1.97, "density_g_per_cm3": 3.16, "volume_Å3_per_atom": 10.15, "magnetic_order": "antiferromagnetic", "kind_of_order_is_decided_in_this_method": true, "net_moment_μB_per_formula_unit": 0.0, "dimensions_of_bonding": 3, "is_polar": false, "nearest_neighbours_Å": {"H–O": 0.97, "C–O": 1.25, "Mn–O": 2.09}, "neighbours": {"Mn1, Mn2 and Mn3": "6 O at 2.09 to 2.33 Å", "H1 and H2": "1 O at 0.97 Å, facing 1 O at 1.93 to 1.97 Å (O–H···O 159 to 164°)", "H3": "1 O at 0.97 Å, facing 1 O at 2.01 Å (O–H···O 161°)", "C1, C2 and C3": "2 O at 1.25 to 1.26 Å (126° apart) and 1 C at 1.55 Å", "O1, O6 and O7": "1 C at 1.25 Å and 1 Mn at 2.24 to 2.33 Å (C–O–Mn 115 to 116°)", "O2, O5 and O8": "1 C at 1.26 Å and 2 Mn at 2.24 to 2.31 Å", "O3, O4 and O9": "1 H at 0.97 Å and 3 Mn at 2.09 to 2.19 Å"}, "shortest_distances_of_other_pairs_Å": {"Mn–Mn": 3.26}, "lowest_mixture_of_other_formulas": [{"formula": "MnCO3", "space_group": "R-3c", "share_of_atoms": 0.625, "formation_energy_eV_per_atom": -1.842, "structure_is_from": "the Materials Project"}, {"formula": "Mn(OH)2", "space_group": "P-3m1", "share_of_atoms": 0.208, "formation_energy_eV_per_atom": -1.465, "structure_is_from": "the Materials Project"}, {"formula": "H2O", "space_group": "R-3", "share_of_atoms": 0.125, "formation_energy_eV_per_atom": -1.085, "structure_is_from": "the Materials Project"}, {"formula": "C", "share_of_atoms": 0.042}], "energy_above_that_mixture_meV_per_atom": 72}, "measured": ["Measured at 120 K: a = 10.907 Å, b = 5.718 Å, c = 13.864 Å and β = 120.08° (Saines et al., Chemical Science, 2011; COD 1515485). The relaxed volume is 2.3% smaller. In the measured cell, the relaxed fractional coordinates put every atom but H within 0.06 Å of its measured place, and every H within 0.22 Å. A measured place of H is often rough, above all where it was found with X-rays, which hardly see H and put it too near the atom that it is bonded to.", "Measured: volume 10.39 Å³/atom (120 K, diffraction)."], "notes_on_the_results": {"notes": ["DFT reaches this structure both by itself and after a learned potential has taken the relaxation's first steps. No distortion of lower symmetry was looked for, except any that an order of spins or orbitals brings, so the crystal may be unstable against one.", "Its formula gives only the ratio of its atoms. Judged by their distances, some form C2O4 groups.", "Through its 6 O, each Mn shares edges with 2 Mn, and corners with 4 Mn (Mn–O–Mn 111 to 124°). That count leaves out C.", "The relaxed crystal is itself among the listed phases, and the Materials Project or the COD lists a sample in its space group.", "Occupations of the d shells' natural orbitals, out of 1 for each spin, with U = 1.7 eV on Mn: Mn1, majority 1.00 × 2, 0.99 × 3 and minority 0.08, 0.06, 0.05, 0.03, 0.02; Mn2, majority 1.00 × 3, 0.99 × 2 and minority 0.10, 0.06, 0.03, 0.02 × 2; Mn3, majority 1.00 × 3, 0.99 × 2 and minority 0.09, 0.07, 0.03, 0.02 × 2."]}, "run_times": {"relaxation_and_ground_state": ["The learned potential PET-OMat, first guess at the structure, which DFT may not use (72 atoms): 18 s on 4 vCPUs (AMD EPYC).", "r²SCAN+U+rVV10 single point, 80 runs (spin-polarised): from 10 s (72 atoms, 12 k-points, light settings) to 85 s (144 atoms, 30 k-points) on 16 vCPUs (AMD EPYC), summing to 29 min.", "r²SCAN+U+rVV10 relaxation, 3 runs (spin-polarised): from 38 s (72 atoms, 12 k-points, 7 steps) to 2.3 min (144 atoms, 30 k-points, 6 steps) on 16 vCPUs (AMD EPYC), summing to 3.6 min.", "r²SCAN+U+rVV10 single point with band energies, 2 runs (144 atoms, 30 k-points, spin-polarised): 82 s (bands at 5 k-points) and 4.0 min (bands at 50 k-points) on 16 vCPUs (AMD EPYC).", "Together these used 10 vCPU-hours."]}}